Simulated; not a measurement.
{"formula": "Sc3NbSn2C2", "space_group": "P3m1", "property": "optical response and colour of a metal", "method": {"name": "r²SCAN", "program": "dft", "known_error": "In our tests on 21 metals, its reflectance near 633 nm missed the measured one by 4 percentage points in the median, but by 19 to 28 in copper, TiN and AuAl₂, and in an earlier test by 38 in VN."}, "notes": ["The spectrum is that of independent particles, without local fields or spin–orbit coupling. The free electrons' damping isn't calculated, but taken as 0.1 eV. The transitions between bands are smeared by 0.1 eV, and their lifetimes, which would smooth peaks and dips, are left out.", "A reflectance is a flat surface's at normal incidence, and the colour is that of its mirror reflection in daylight. They and ε are means over polarisations. The film is free-standing and has that mean ε, and the sunlight is AM1.5G. The sphere is far smaller than the wavelength, and a value for a range is a mean over photon energy.", "The lowest plasmon is taken as the first energy at which ε₁ rises through zero with an ε₂ under 2, or under 5 if that zero is sharp. The strongest peak of energy loss can lie far higher. Over 8 eV ε₁ often grazes zero, so the plasmon can be many eV wide, and another zero could have counted. Its energy hasn't been tested against measurement."], "values": {"unscreened_plasma_energy_of_free_electrons_eV": 3.65, "least_unscreened_plasma_energy_over_polarisations_eV": 1.66, "polarisation_of_plasmon_and_onset": "across c", "lowest_plasmon_eV": 14.81, "interband_onset_eV": null, "reflectance_percent": {"450 nm": 49, "550 nm": 51, "633 nm": 55, "650 nm": 54}, "permittivity_at_633_nm": {"ε1": 2.0, "ε2": 21}, "interband_ε2": {"0.5 eV": 49, "0.75 eV": 32, "1 eV": 18, "1.25 eV": 21, "1.5 eV": 20, "2 eV": 20, "3 eV": 11, "5 eV": 8.8}, "colour_CIELAB": {"L*": 77, "a*": 2, "b*": 3, "C*": 4}, "sunlight_absorbed_by_an_opaque_piece_percent": 47, "daylight_through_a_10_nm_film_percent": 27, "width_of_hyperbolic_range_eV": 0.0, "absorption_of_a_small_sphere_in_water_um2_per_um3": {"400 to 700 nm": 15, "700 to 1350 nm": 4.7}, "mean_interband_ε2_from_800_to_2500_nm": 25}, "structure": {"cell": {"a": 3.32, "c": 14.589}, "sites": [["Sc", "1a", 0, 0, 0], ["Sc", "1a", 0, 0, 0.34], ["Sc", "1b", "1/3", "2/3", 0.5062], ["Nb", "1b", "1/3", "2/3", 0.836], ["Sn", "1a", 0, 0, 0.6785], ["Sn", "1b", "1/3", "2/3", 0.1688], ["C", "1c", "2/3", "1/3", 0.4239], ["C", "1c", "2/3", "1/3", 0.9139]], "relaxed_in": "r²SCAN", "starting_structure": "a calculated one from the Open Quantum Materials Database"}, "ground_state": {"method": "r²SCAN", "program": "dft", "energy_above_hull_meV_per_atom": 37, "magnetic_order": "none"}, "notes_on_the_results": {"notes": ["The free electrons' plasma energy is 3.65 eV (4.3 across c and 1.7 along c). The plasmon is given for light polarised across c, where the crystal conducts best. That polarisation's ε₁ first rises through zero at 1.34 eV, but with an ε₂ of 25 that is too damped to count as a plasmon. The lowest zero that is sharp, or has little loss, is the plasmon at 14.81 eV.", "Up to 8 eV, the mean ε₂ of the transitions between bands has a local peak of 14 at 3.7 eV. For light polarised across c, the ε₂ of the transitions between bands is already over 1 at 0.3 eV, the lowest energy that is looked at, so no onset is given. A clear window, in which it stays under 1 just above the plasmon, is looked for only where the plasmon lies under 5 eV.", "At 633 nm, by axis, ε is −4.0 + 23i across c and 14 + 16i along c. Depending on the polarisation, it reflects 59% across c and 45% along c, a contrast of 14 points.", "The absorption of a small sphere of it in water has no strong, clear peak between 0.5 and 5 eV, but rises to 60 μm² per μm³ by 5 eV. The sphere's plasmon needs ε₁ near −3.5 and a small ε₂.", "From 1.69 eV to 3.16 eV, ε₁ is negative for one polarisation and positive for another, and that is the widest of several such stretches. But to count as hyperbolic it has to be larger in size than ε₂ in both, and no such range is 0.05 eV wide. Within that stretch it comes nearest at 2.08 eV, where ε is −5.1 + 19i across c and 11 + 16i along c."]}, "run_times": {"this_property": ["r²SCAN single point with independent-particle optics (8 atoms, 441 k-points, 105 bands, k·p interpolation between the k-points): 76 s on 4 vCPUs (AMD EPYC)."]}}